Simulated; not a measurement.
{"formula": "Zr6ZnIn", "space_group": "Pm-3", "property": "Bader charges", "method": {"name": "r²SCAN, with Bader's analysis of the density", "program": "our DFT code", "known_error": "In our tests on over 100 crystals, our DFT code's and VASP's mean charges of an element differed by 0.01 e in the median, and by about 0.3 e at most, in perchlorates, where our DFT code's match a calculation with all the electrons."}, "notes": ["A Bader charge is not an oxidation state: in a salt it's usually smaller, and in an alloy it also counts how the atoms share the space.", "Our own script averages the atoms' charges, and gives any maximum of the density on a bond between two like atoms of a non-metal or metalloid to those atoms.", "Electrons between the atoms, as in an electride, count as an atom's unless the density has a maximum there."], "caution": "The crystal's structure or ground state is in some doubt; see the notes after the results.", "structure": {"cell": {"a": 5.569}, "sites": [["Zr", "6f", 0.2464, 0, 0.5], ["Zn", "1a", 0, 0, 0], ["In", "1b", 0.5, 0.5, 0.5]], "relaxed_in": "r²SCAN", "starting_structure": "a guess, made by putting other elements into a known structure and scaling its cell"}, "values": {"mean_charges_e": {"Zr": 0.51, "Zn": -1.47, "In": -1.62}, "mean_basin_volumes_Å3": {"Zr": 20.0, "Zn": 24.2, "In": 28.5}}, "ground_state": {"method": "r²SCAN", "program": "our DFT code", "energy_above_hull_meV_per_atom": 28, "magnetic_order": "none"}, "notes_on_the_results": {"notes": ["The remaining notes are on the crystal's structure and ground state.", "Another structure of this formula, one from Alexandria in space group P4/mmm, lies 11 meV per atom below the crystal."]}, "run_times": {"this_property": ["Our DFT code, r²SCAN single point with Bader charges (8 atoms, 500 k-points): 22 s on 4 vCPUs (Intel Xeon)."]}}